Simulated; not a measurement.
{"formula": "LaPdAuZn", "space_group": "R3m", "property": "Mössbauer parameters", "of": {"nucleus": "197Au"}, "method": {"name": "r²SCAN", "program": "dft", "known_error": "Those of linear gold(I) were 11 to 38% too small, and those of square-planar gold(III) up to 1.9 mm/s off, most of all where the measured one is near zero."}, "notes": ["Spin–orbit coupling is left out, which can move the gradients at and beside Au. In our tests it moved some heavy elements' by next to nothing, and Bi's in Bi₂Se₃ by over half.", "The line was fitted to shifts from −1.47 to +2.45 mm/s, so one outside that range may be further off."], "structure": {"cell": {"a": 4.469, "c": 14.867}, "sites": [["La", "3a", 0, 0, 0], ["Pd", "3a", 0, 0, 0.2116], ["Au", "3a", 0, 0, 0.7889], ["Zn", "3a", 0, 0, 0.5107]], "relaxed_in": "r²SCAN", "starting_structure": "a calculated one from the Alexandria database"}, "values": {"sites": {"Au": {"isomer_shift_mm_per_s": null, "quadrupole_splitting_mm_per_s": 2.21, "Vzz_1e21_V_per_m2": 20.9, "asymmetry": 0, "Vzz_axis": "along c"}}}, "ground_state": {"method": "r²SCAN", "program": "dft", "energy_above_hull_meV_per_atom": 35, "magnetic_order": "none"}, "notes_on_the_results": {"notes": ["The parameters are for atoms at rest. Velocities are for the γ ray of 77.3 keV. The splitting has the sign of eQVzz, for the ground level's tabulated quadrupole moment Q of +547 mb (Stone, IAEA, INDC(NDS)-0833, 2021).", "At Au the isomer shift comes out as +5.70 mm/s.", "By Löwdin's projections in the DFT code, Au's d orbitals hold 9.65 electrons, and dxy + dx²−y² − (dxz + dyz)/2 − dz² is +0.01, with z along the axis of Vzz. These counts move charge from anions to cations, so they compare only between sites with like neighbours, and to about 0.03 electron. A positive imbalance makes Vzz more positive, but uneven p orbitals, which aren't counted, often outweigh it.", "The isomer shift is against a source in Pt, from the density at the nucleus by a straight line that is fitted to the measured shifts of 12 sites. It misses those by nearly a fifth of their range, so the shift isn't given as a value."]}, "run_times": {"this_property": ["r²SCAN single point with electric field gradients (4 atoms, 12,800 k-points): 1.8 min on 4 vCPUs (Intel Xeon).", "r²SCAN single point with electric field gradients on a coarser k-mesh as a check (4 atoms, 5,488 k-points): 57 s on 4 vCPUs (Intel Xeon).", "r²SCAN single point (4 atoms, 2,700 k-points): 42 s on 4 vCPUs (AMD EPYC).", "Together these used 14 vCPU-minutes."]}}